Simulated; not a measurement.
{"formula": "FeC4PH12Br4", "space_group": "F-43m", "property": "band gap", "method": {"name": "HSE06, without phonons or spin–orbit coupling", "program": "dft", "known_error": "In our tests on 44 magnetic insulators of 3d metals, HSE06 missed the measured gap, mostly an edge of absorption, by 0.7 eV on average, and was usually too wide."}, "notes": ["Whether the gap is direct is judged in the zone of the magnetic cell, which is twice as large as the crystal's primitive cell and folds its bands.", "Excitations within a partly filled d shell can absorb light far below this gap.", "The remaining notes are on the crystal's structure and ground state.", "r²SCAN+rVV10 can choose the wrong magnetic order, or give one to a crystal that really has none."], "values": {"band_gap_eV": 3.28, "gap_type": "indirect, but nearly direct", "least_direct_gap_eV": 3.3}, "structure": {"cell": {"a": 10.947}, "sites": [["Fe", "4a", 0, 0, 0], ["C", "16e", 0.4058, 0.4058, 0.4058], ["P", "4b", 0.5, 0.5, 0.5], ["H", "48h", 0.1515, 0.1515, 0.4638], ["Br", "16e", 0.8763, 0.8763, 0.8763]], "relaxed_in": "r²SCAN+rVV10", "starting_structure": "a calculated one from the Materials Project"}, "ground_state": {"method": "r²SCAN+rVV10", "program": "dft", "energy_above_hull_meV_per_atom": 0, "band_gap_eV": 1.95, "magnetic_order": "antiferromagnetic"}, "run_times": {"this_property": ["HSE06 single point with band energies (44 atoms, 18 k-points, bands at 4 k-points, spin-polarised): 42 s on 32 vCPUs (AMD EPYC)."]}}